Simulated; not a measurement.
{"formula": "Ta2NbFe9", "space_group": "R-3m", "property": "orbital make-up of the electronic states", "method": {"name": "r²SCAN, with Löwdin's projections of the states", "program": "our DFT code", "known_error": "In our tests on 61 crystals, our DFT code and VASP agreed within 0.05 eV on a centre and 1 point on a share nine times in ten, but another choice of orbitals often changes a share by 10 to 60% of itself, and typically moves a centre by 0.1 eV, or by 0.3 for an early metal's d and 0.7 for a metal's p."}, "notes": ["Our DFT code projects the states on free atoms' orbitals, made orthogonal by Löwdin's method, and our own script averages over energy, so counts and shares are approximate.", "A shell's centre is the mean energy of the middle 80% of its filled states, over all its element's atoms, and its marks are the means around their 10% and 90% points. Its count includes its share of the bonds, so a formally empty shell has one too.", "Energies are from the Fermi level, and states are counted down to −12 eV, or −17 for Ta 5d and Nb 4d. A shell may have gaps between its marks, so its centre is a mean and needn't be a level. Weight in a distant band can pull a mark far out, and the centre too.", "Densities of states are of both spins, and are converged to about 5%, except beside narrow peaks and in dips. Those at the Fermi level are averaged over about 0.1 eV, so beside a steep edge they take in its tail.", "The rest of the states lies in shells that aren't named, such as most elements' outer s, or in no orbital, as between the atoms. Most metals' empty p shells aren't projected on, so their neighbours' counts and shares take in part of that weight.", "These states are calculated without spin–orbit coupling, which would split Ta 5d.", "The remaining notes are on the crystal's structure and ground state.", "r²SCAN puts the magnetic metals Cr, Fe and Co too low in energy beside many of their compounds, so one that has been made can seem unstable, most of all where that element is among its competing phases.", "r²SCAN can give a metal moments that are too large, or that the real one lacks, and can choose the wrong order."], "structure": {"cell": {"a": 4.806, "c": 23.65}, "sites": [["Ta", "6c", 0, 0, 0.142], ["Nb", "3a", 0, 0, 0], ["Fe", "3b", 0, 0, 0.5], ["Fe", "6c", 0, 0, 0.3329], ["Fe", "18h", 0.1649, 0.8351, 0.248]], "relaxed_in": "r²SCAN", "starting_structure": "a calculated one from the Alexandria database"}, "values": {"filled_shells": {"Ta 5d": {"electrons_per_atom": 4.1, "centre_eV": -2.88, "lower_mark_eV": -5.1, "upper_mark_eV": -0.8}, "Nb 4d": {"electrons_per_atom": 4.3, "centre_eV": -2.6, "lower_mark_eV": -4.9, "upper_mark_eV": -0.7}, "Fe 3d": {"electrons_per_atom": 6.8, "centre_eV": -2.68, "lower_mark_eV": -4.7, "upper_mark_eV": -1.0}}, "states_at_the_fermi_level_per_eV_per_atom": 0.7, "mean_states_per_eV_per_atom_in_ranges_from_the_fermi_level": {"−1.5 to 0 eV": 0.93, "−0.3 to 0 eV": 0.63, "0 to 0.3 eV": 0.97, "0 to 1.5 eV": 1.01}, "shares_at_the_fermi_level_percent": {"Fe 3d": 64, "Ta 5d": 16, "Nb 4d": 10, "the rest": 10}, "states_at_the_fermi_level_per_eV_per_atom_of_its_element": {"Ta 5d": 0.65, "Nb 4d": 0.88, "Fe 3d": 0.6}}, "ground_state": {"method": "r²SCAN", "program": "our DFT code", "energy_above_hull_meV_per_atom": 85, "magnetic_order": "ferrimagnetic"}, "notes_on_the_results": {"notes": ["Within 1.5 eV of the Fermi level the density of states, per eV and atom and averaged over about 0.1 eV, is highest (1.64) at the lower end of that range. Within 1.5 eV of the Fermi level it is lowest (0.51) at −0.45 eV."]}, "run_times": {"this_property": ["Our DFT code, r²SCAN single point with density of states (12 atoms, 9×9×9 k-mesh, 16×16×16 k-mesh for the density of states, spin-polarised): 1.9 min on 16 vCPUs (Intel Xeon)."]}}